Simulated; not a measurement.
{"subject": "A step of wet etching: the Zn–O bond of Zn(OH)(H₂O)₂–OGa(OH)₂(H₂O), attacked in water by F⁻, with 3 further water molecules", "context": "The cluster is a free molecule that stands for one site of an oxide of In, Ga, Zn or Sn, such as IGZO or ITO, with no lattice to hold it. A metal starts with at most four neighbours here, fewer than it has in many solids, and so may react far more easily than its film. Its levels include its uptake of water, which is taken to be fast, so they aren't like for like with a nonmetal's. It can take up only the case's own few waters, which it shares with any second metal, so it may still have too few. The etchant is met in ammonium fluoride and buffered HF. Clusters and etchants are crossed systematically, so this needn't be a workable etch, and one step's rate isn't a film's etch rate.", "cluster_smiles": "[OH][Ga]([OH])(<-[OH2])[O:2][Zn:1]([OH])(<-[OH2])<-[OH2]", "etchant_smiles": "[F-:3]", "numbered_atoms": "1 is the centre, 2 leaves it, and 3 or an atom like it attacks. Protons on N, O, S and halogens are free to move, so the names are of the starting forms.", "total_charge": -1, "method": {"search": "A learned potential (OrbMol-v2), with a correction for the solvent that we fitted to DFT, searched at random for the complexes, intermediates and saddles, with protons passing directly or by way of the other molecules. It kept only paths on which the named etchant breaks the named bond, though a water may bind the centre too, and which leave the cluster's other bonds whole. So an attack by another of the molecules, on another bond or on a capping group may be faster. It also left out structures with a further bridge to a metal, which can be much lower. Most of that search ran on a quicker network that we taught to copy the potential, which then refined the lowest. A second search tried more of the waters on each metal, and other ways of sharing them and their protons, at the minima and saddles of the likelier paths, and a third did so again at those that then seemed to decide the barrier. DFT converged those that seemed clearly lower, and ωB97M-V chose among them. B3LYP-D4 binds each of a metal's ligands about 10 kJ/mol more weakly than ωB97M-V. That, and its liking for H₃O⁺, were then allowed for in choosing those forms, the paths and the side wells. All structures are closed shells, so no path by way of radicals, or of the solid's own electrons and holes, was searched.", "structures_and_vibrations": "B3LYP-D4 in PySCF, in a C-PCM continuum of water with SMD's radii (but at least 2 Å for metals), then converged the lowest candidates, followed each saddle downhill to both its ends by relaxations in short steps, and gave the vibrations, by differences of its forces. Its basis is def2-SVP on H to F, and def2-TZVP on heavier atoms without the main groups' f functions, with diffuse functions on N, chalcogens and halogens. Every structure, vibration and energy here is from DFT or beyond. ", "energies": "Final energies are single points by PySCF, in the def2-TZVPD basis with density fitting, in SMD's continuum of water at 25 °C, with SMD18's radii for Br and I and at least 2 Å for each metal. Elements past Kr have def2's scalar-relativistic core potentials, and there is no other relativity, no spin–orbit coupling and no counterpoise correction. The second continuum is C-PCM, with 1.2 times the van der Waals radii (1.32 Å for H, and at least 2.4 Å for metals) and no surface tensions. The values in a vacuum are on the same structures. There most ions with two or more negative charges don't bind their last electrons, which only the basis holds in. CCSD(T) is a composite estimate of its basis limit in a vacuum, with ωB97M-V's solvation energy added: Hartree–Fock in quadruple zeta, MP2's correlation extrapolated from triple and quadruple zeta (both by PySCF), and Psi4's DLPNO-CCSD(T) less its local MP2 in triple zeta, with its normal cut-offs, but for a tight one on pairs and looser ones on triples. The bases are jun-cc-pV(n+d)Z for H, B to F and Al to Cl, cc-pwCVnZ for the d block, and aug-cc-pwCVnZ less its highest diffuse shell for the heavier p block, with core potentials from Cu on. The d block's outer cores and the heavier p block's d shells are correlated, and other cores are frozen. On 14 small reactions of ours, the local approximation was 0.014 eV (0.6% of their mean size) from canonical CCSD(T) on average, and at most 0.04 eV (3%), and bound every complex a little too weakly.", "charges_and_bond_orders": "Charges, Wiberg's bond orders (both in intrinsic atomic orbitals) and frontier levels are ωB97M-V's in SMD. Atoms are numbered by their lines in that point's own structure, and angles are in degrees.", "free_energies": "A free energy adds to each method's energy the zero-point and thermal terms of a rigid rotor and harmonic oscillator, with Grimme's free-rotor entropy for soft modes, at 1 mol/L. Each state is the lowest arrangement that was found for it, with no symmetry number or entropy of conformers, so values are for one bond. Changes of conformer and of hydrogen bonds, the moves of protons away from an intermediate's centre or within the reactants' and products' complexes, and a metal's uptake of water are all taken to be fast.", "barriers_and_rates": "The barrier is the largest rise in free energy along the path, from the separate reactants, their complex, or any intermediate that is reached before that rise's top. B3LYP-D4, with estimated thermal terms, judges which minima off the path are so reached. But where such a minimum seemed deep enough to raise the barrier, and its way in lay within about 30 kJ/mol of that top, ωB97M-V at 25 °C settles it for all methods. Every method's barrier is along the path that is lowest by ωB97M-V, which needn't be its own lowest. Rates are Eyring's, with no tunnelling or recrossing. The continuum is that of pure water at 25 °C at every temperature, which is a rough stand-in for a hot or concentrated bath, and its own entropy is counted in the energy. Bringing molecules together costs a gas's entropy here, so a barrier from the separate reactants probably grows too fast with temperature, by roughly 15 kJ/mol in 100 K, and these rates give no reliable activation energy."}, "known_errors": "These calculations missed their check against measurements, in every method. On 31 measured rates of molecules in water, ωB97M-V's barriers are 13 kJ/mol (17%) off on average, which is over a hundredfold in rate. It orders 49 of 53 clearly different pairs of molecules' rates rightly, but its differences are about as far off as the measured ones are large. Against 19 etch rates of Si, Ge and their compounds, each taken as one site's barrier, it's 27 kJ/mol (30%) off, and orders only 16 of 21 clear pairs rightly, so it doesn't predict selectivities. Its 22 activation energies are 30 kJ/mol (51%) too low on average. No molecule tested an oxidation, fluoride's attack on Si, or any bond of Si or Ge but Si–O, and nothing tested HfO₂, ZrO₂, a low-k film or any III–V compound but AlN. For metals, ωB97M-V's barriers are 15 kJ/mol (29%) too low on average for eight exchanges on dissolved Al and Ga. Against nine etch rates of metals' oxides they are 44 (54%) too low, and order only 8 of 14 clear pairs rightly. In our own tests, three new searches in place of the one, with an earlier and less thorough way of following them up, moved 102 barriers by 4 kJ/mol (6%) on average, 13 of them by over 10, and by at most 26. Converging and vibrating the structures again in a triple-zeta basis on every atom moved 21 smaller cases' barriers by 1.2 kJ/mol (1.4%) on average, and by at most 4. The forces leave out the grid's response. Adding it, on a finer grid, moved 34 structures' free energies by 0.3 kJ/mol on average (0.4% of a typical barrier), and by at most 3.", "separate_reactants": {"about": "The zero of every level is the cluster alone at 1 mol/L, and the etchant together with its waters at 1 mol/L, each in the continuum. The cluster's form has OH(Ga) and OH(Ga)(Zn) in place of the named form's O(Ga)(Zn) and OH₂(Ga), since none was found that is clearly lower by ωB97M-V. Its metal has taken up no more water there, so the other levels include any that it then binds.", "cluster": {"centre": "Zn2", "centre's_charge": 1.56, "centre's_neighbours": [{"atoms": "Zn2–O5", "group": "OH(Ga), which leaves", "length_ang": 2.011, "bond_order": 0.14, "charge": -0.97, "hydrogen_bonds_accepted": 0}, {"atoms": "Zn2–O1", "group": "OH", "length_ang": 1.886, "bond_order": 0.29, "charge": -1.19, "hydrogen_bonds_accepted": 0, "angle_from_the_leaving_atom": 126}, {"atoms": "Zn2–O3", "group": "OH₂", "length_ang": 2.064, "bond_order": 0.13, "charge": -0.84, "hydrogen_bonds_accepted": 0, "angle_from_the_leaving_atom": 96}, {"atoms": "Zn2–O4", "group": "OH₂", "length_ang": 2.059, "bond_order": 0.12, "charge": -0.85, "hydrogen_bonds_accepted": 0, "angle_from_the_leaving_atom": 97}], "highest_filled_eV": -10.347, "lowest_empty_eV": 0.293}, "etchant_with_its_waters": {"molecules": "F⁻ + 3 H₂O", "highest_filled_eV": -11.043, "imaginary_modes_counted_as_real_per_cm": ["44i"]}}, "mechanism": "binding first: the metal takes a new group, beside its waters or in place of one, and the bond breaks afterwards", "lowest_path_found": [{"point": "the reactants' complex", "molecules": "GaZnH₉O₇ + F⁻ + 3 H₂O", "free_energy_at_25_C_kJ_per_mol": {"ωB97M-V": 8.0, "PBE0-D3(BJ)": 1.2, "r²SCAN-D4": -4.2, "LC-ωPBE-D3(BJ)": 11.6, "ωB97M-V in C-PCM": -2.5}, "energy_without_thermal_terms_by_ωB97M-V_kJ_per_mol": -74.6, "centre": "Zn6", "centre's_charge": 1.55, "centre's_neighbours": [{"atoms": "Zn6–O5", "group": "OH(Ga), which leaves", "length_ang": 1.996, "bond_order": 0.15, "charge": -0.99, "hydrogen_bonds_accepted": 0}, {"atoms": "Zn6–O7", "group": "OH", "length_ang": 1.901, "bond_order": 0.27, "charge": -1.2, "hydrogen_bonds_accepted": 0, "angle_from_the_leaving_atom": 115}, {"atoms": "Zn6–O8", "group": "OH₂", "length_ang": 2.07, "bond_order": 0.12, "charge": -0.84, "hydrogen_bonds_accepted": 0, "angle_from_the_leaving_atom": 100}, {"atoms": "Zn6–O9", "group": "OH₂", "length_ang": 2.029, "bond_order": 0.15, "charge": -0.88, "hydrogen_bonds_accepted": 0, "angle_from_the_leaving_atom": 105}]}, {"point": "saddle 1", "what": "Between the two ends of its descents, Zn6–F10 forms.", "unstable_mode_per_cm": "107i", "that_mode_mostly_changes": ["Zn6–F10"], "free_energy_at_25_C_kJ_per_mol": {"ωB97M-V": 23.6, "PBE0-D3(BJ)": 24.3, "r²SCAN-D4": 12.7, "LC-ωPBE-D3(BJ)": 32.8, "ωB97M-V in C-PCM": 15.1}, "energy_without_thermal_terms_by_ωB97M-V_kJ_per_mol": -62.4, "centre": "Zn6", "centre's_charge": 1.55, "centre's_neighbours": [{"atoms": "Zn6–O5", "group": "OH(Ga), which leaves", "length_ang": 1.995, "bond_order": 0.16, "charge": -0.97, "hydrogen_bonds_accepted": 0}, {"atoms": "Zn6–O7", "group": "OH", "length_ang": 1.912, "bond_order": 0.25, "charge": -1.21, "hydrogen_bonds_accepted": 0, "angle_from_the_leaving_atom": 121}, {"atoms": "Zn6–O8", "group": "OH₂", "length_ang": 2.136, "bond_order": 0.1, "charge": -0.83, "hydrogen_bonds_accepted": 0, "angle_from_the_leaving_atom": 90}, {"atoms": "Zn6–O9", "group": "OH₂", "length_ang": 2.078, "bond_order": 0.13, "charge": -0.85, "hydrogen_bonds_accepted": 0, "angle_from_the_leaving_atom": 125}, {"atoms": "Zn6–F10", "group": "F", "length_ang": 2.506, "bond_order": 0.04, "charge": -0.74, "hydrogen_bonds_accepted": 3, "angle_from_the_leaving_atom": 85}]}, {"point": "intermediate 1", "what": "an intermediate with the bond whole, and a new group other than water on the metal", "molecules": "GaZnH₇O₆F⁻ + 4 H₂O", "free_energy_at_25_C_kJ_per_mol": {"ωB97M-V": -3.8, "PBE0-D3(BJ)": -5.5, "r²SCAN-D4": -12.8, "LC-ωPBE-D3(BJ)": 2.8, "ωB97M-V in C-PCM": -16.5}, "energy_without_thermal_terms_by_ωB97M-V_kJ_per_mol": -86.0, "centre": "Zn6", "centre's_charge": 1.57, "centre's_neighbours": [{"atoms": "Zn6–O5", "group": "OH(Ga), which leaves", "length_ang": 2.037, "bond_order": 0.13, "charge": -0.96, "hydrogen_bonds_accepted": 0}, {"atoms": "Zn6–O8", "group": "OH₂", "length_ang": 2.054, "bond_order": 0.13, "charge": -0.86, "hydrogen_bonds_accepted": 0, "angle_from_the_leaving_atom": 101}, {"atoms": "Zn6–O9", "group": "OH", "length_ang": 1.92, "bond_order": 0.24, "charge": -1.05, "hydrogen_bonds_accepted": 2, "angle_from_the_leaving_atom": 109}, {"atoms": "Zn6–F10", "group": "F", "length_ang": 1.922, "bond_order": 0.17, "charge": -0.82, "hydrogen_bonds_accepted": 1, "angle_from_the_leaving_atom": 104}]}, {"point": "saddle 2", "what": "Between the two ends of its descents, Zn6–O5 breaks.", "unstable_mode_per_cm": "72i", "that_mode_mostly_changes": ["O5–Zn6"], "free_energy_at_25_C_kJ_per_mol": {"ωB97M-V": 25.7, "PBE0-D3(BJ)": 27.5, "r²SCAN-D4": 15.3, "LC-ωPBE-D3(BJ)": 36.5, "ωB97M-V in C-PCM": 10.2}, "energy_without_thermal_terms_by_ωB97M-V_kJ_per_mol": -57.9, "centre": "Zn6", "centre's_charge": 1.56, "centre's_neighbours": [{"atoms": "Zn6–O5", "group": "OH(Ga), which leaves", "length_ang": 2.919, "bond_order": 0, "charge": -0.96, "hydrogen_bonds_accepted": 0}, {"atoms": "Zn6–O7", "group": "OH₂", "length_ang": 2.048, "bond_order": 0.14, "charge": -0.86, "hydrogen_bonds_accepted": 0, "angle_from_the_leaving_atom": 87}, {"atoms": "Zn6–O8", "group": "OH₂", "length_ang": 2.059, "bond_order": 0.14, "charge": -0.84, "hydrogen_bonds_accepted": 0, "angle_from_the_leaving_atom": 73}, {"atoms": "Zn6–O9", "group": "OH", "length_ang": 1.917, "bond_order": 0.25, "charge": -1.1, "hydrogen_bonds_accepted": 1, "angle_from_the_leaving_atom": 78}, {"atoms": "Zn6–F10", "group": "F", "length_ang": 1.983, "bond_order": 0.13, "charge": -0.82, "hydrogen_bonds_accepted": 1, "angle_from_the_leaving_atom": 168}]}, {"point": "the products' complex", "molecules": "GaH₄O₄⁻ + ZnH₅O₃F + 3 H₂O", "free_energy_at_25_C_kJ_per_mol": {"ωB97M-V": 14.0, "PBE0-D3(BJ)": 7.3, "r²SCAN-D4": 3.2, "LC-ωPBE-D3(BJ)": 18.3, "ωB97M-V in C-PCM": -2.8}, "energy_without_thermal_terms_by_ωB97M-V_kJ_per_mol": -69.2, "centre": "Zn6", "centre's_charge": 1.56, "centre's_neighbours": [{"atoms": "Zn6–O5", "group": "OH(Ga), which leaves", "length_ang": 4.568, "bond_order": 0, "charge": -0.9, "hydrogen_bonds_accepted": 1}, {"atoms": "Zn6–O7", "group": "OH₂", "length_ang": 2.031, "bond_order": 0.14, "charge": -0.87, "hydrogen_bonds_accepted": 0}, {"atoms": "Zn6–O8", "group": "OH₂", "length_ang": 2.066, "bond_order": 0.13, "charge": -0.86, "hydrogen_bonds_accepted": 0}, {"atoms": "Zn6–O9", "group": "OH", "length_ang": 1.936, "bond_order": 0.22, "charge": -1.06, "hydrogen_bonds_accepted": 2}, {"atoms": "Zn6–F10", "group": "F", "length_ang": 1.904, "bond_order": 0.18, "charge": -0.88, "hydrogen_bonds_accepted": 0}]}], "barrier": {"at_25_C_kJ_per_mol": {"ωB97M-V": 29.5, "PBE0-D3(BJ)": 33.0, "r²SCAN-D4": 28.1, "LC-ωPBE-D3(BJ)": 36.5, "ωB97M-V in C-PCM": 26.7}, "range_over_the_methods_kJ_per_mol": 9.8, "that_range_as_percent_of_ωB97M-V's_barrier": 33, "by_ωB97M-V_it_runs": "from intermediate 1 to saddle 2", "its_parts_by_ωB97M-V_kJ_per_mol": {"energy_in_a_vacuum": 29.3, "the_continuum": -1.2, "zero_point_energy": -0.7, "thermal_enthalpy": -2.3, "minus_T_times_entropy": 4.3}, "the_same_rise_by_the_structures'_B3LYP-D4_kJ_per_mol": 34.3}, "rates": [{"celsius": 25, "barrier_by_ωB97M-V_kJ_per_mol": 29.5, "log10_of_the_rate_per_second_with_1_mol_per_L_of_etchant": {"ωB97M-V": 7.6, "PBE0-D3(BJ)": 7.0, "r²SCAN-D4": 7.9, "LC-ωPBE-D3(BJ)": 6.4, "ωB97M-V in C-PCM": 8.1}}, {"celsius": 80, "barrier_by_ωB97M-V_kJ_per_mol": 38.3, "log10_of_the_rate_per_second_with_1_mol_per_L_of_etchant": {"ωB97M-V": 7.2, "PBE0-D3(BJ)": 6.9, "r²SCAN-D4": 8.6, "LC-ωPBE-D3(BJ)": 5.6, "ωB97M-V in C-PCM": 8.7}}], "net_reaction": {"about": "That bond's reaction with the neutral reagent, between separate molecules in the continuum with no explicit water, each at 1 mol/L but for water, which is pure. The form of [OH][Zn](<-[OH2])(<-[OH2])[O][Ga]([OH])([OH])<-[OH2] that is used has OH(Ga) and OH(Ga)(Zn) in place of the named form's O(Ga)(Zn) and OH₂(Ga), since none was found that is clearly lower by ωB97M-V. Against eight measured equilibria, ωB97M-V's net reactions are 28 kJ/mol (109%) too favourable for the four in which HF replaces a borate's OH, and 6 (47%) off on average for the rest. Against the NBS tables (Wagman et al., J. Phys. Chem. Ref. Data 11, Suppl. 2, 1982), ωB97M-V in SMD hydrates a lone HF 14 kJ/mol (43%) too weakly, and a water 4 kJ/mol (16%) too strongly, which by itself makes the side with HF too high.", "smiles": "F + [OH][Zn](<-[OH2])(<-[OH2])[O][Ga]([OH])([OH])<-[OH2] >> [OH][Ga]([OH])([OH])<-[OH2] + [OH][Zn](<-[OH2])(<-[OH2])[F]", "free_energy_at_25_C_kJ_per_mol": {"ωB97M-V": 10.8, "PBE0-D3(BJ)": 18.4, "r²SCAN-D4": 17.7, "LC-ωPBE-D3(BJ)": 12.1, "CCSD(T)": 10.0, "ωB97M-V in C-PCM": 30.3}, "energy_without_thermal_terms_by_ωB97M-V_kJ_per_mol": 43.4}, "starts_in_the_search": 10843, "series": ["Zn(OH)(H₂O)₂ bound to a metal through O, in which what changes is the group that leaves", "Zn(OH)(H₂O)₂–OGa(OH)₂(H₂O) with each etchant"], "structures_ang": {"the separate cluster": ["O -1.766 -0.683 -3.042", "Zn -0.853 -0.131 -1.487", "O -1.655 1.372 -0.321", "O 0.998 0.694 -1.856", "O -0.300 -1.306 0.049", "Ga 0.773 -0.483 1.394", "O -0.470 0.799 1.933", "O 1.454 -1.656 2.628", "O 2.139 0.405 0.481", "H -2.630 -1.054 -2.815", "H -1.282 1.260 0.613", "H -2.621 1.342 -0.241", "H 1.544 0.648 -1.005", "H 0.982 1.625 -2.127", "H -0.065 1.530 2.424", "H 0.753 -2.093 3.135", "H 0.032 -2.173 -0.229", "H 2.968 -0.097 0.465"], "the reactants' complex": ["O -0.137 -2.365 0.168", "Ga 1.146 -1.276 1.002", "O 1.841 -2.025 2.543", "O 2.516 -0.951 -0.205", "O 0.171 0.293 1.362", "Zn -1.722 0.640 0.834", "O -2.672 1.854 1.946", "O -2.435 -1.303 0.763", "O -1.660 1.003 -1.162", "F 0.337 2.467 -1.680", "O 1.495 2.530 0.616", "O 1.628 0.277 -2.474", "O -0.672 -1.251 -2.298", "H 0.049 -3.312 0.248", "H 1.179 -2.050 3.250", "H 3.276 -0.523 0.216", "H -0.896 1.636 -1.375", "H -3.462 2.183 1.493", "H -1.622 -1.869 0.571", "H -2.795 -1.615 1.608", "H 0.703 1.109 1.169", "H -1.406 0.157 -1.622", "H 1.199 3.320 1.092", "H 1.053 2.580 -0.283", "H 2.001 -0.111 -1.642", "H 1.196 1.122 -2.194", "H -0.485 -1.749 -1.466", "H 0.175 -0.772 -2.479"], "saddle 1": ["O -0.414 -2.366 0.075", "Ga 1.031 -1.503 0.901", "O 1.655 -2.341 2.425", "O 2.414 -1.328 -0.325", "O 0.265 0.179 1.271", "Zn -1.403 0.967 0.512", "O -2.293 2.417 1.384", "O -2.442 -0.870 0.845", "O -1.923 0.959 -1.500", "F 0.136 2.360 -0.891", "O 1.892 2.382 0.988", "O 1.502 0.447 -2.192", "O -0.690 -1.238 -2.422", "H -0.391 -3.330 0.169", "H 1.004 -2.294 3.141", "H 3.252 -1.105 0.107", "H -1.225 1.624 -1.704", "H -2.138 2.383 2.339", "H -3.217 -0.965 0.270", "H -1.792 -1.576 0.554", "H 0.943 0.894 1.323", "H -1.581 0.109 -1.901", "H 1.238 2.501 0.241", "H 1.696 3.091 1.617", "H 1.911 -0.126 -1.497", "H 1.034 1.166 -1.699", "H -0.603 -1.738 -1.574", "H 0.138 -0.699 -2.460"], "intermediate 1": ["O -2.541 -0.222 0.628", "Ga -1.244 -1.561 0.579", "O -1.876 -3.115 1.339", "O -0.433 -1.788 -1.089", "O 0.084 -0.664 1.586", "Zn 0.603 1.236 1.064", "O -0.243 0.529 -2.533", "O -0.911 1.710 -0.241", "O 2.302 1.185 0.170", "F 0.154 2.292 2.607", "O 2.341 -1.484 -0.632", "O -2.381 1.358 2.962", "O 2.335 1.505 -2.451", "H -3.383 -0.460 0.213", "H -1.305 -3.869 1.129", "H -0.736 -2.581 -1.557", "H -1.682 1.139 0.026", "H -0.674 1.370 -1.153", "H 0.891 -1.199 1.649", "H 0.710 0.781 -2.587", "H 3.032 1.537 0.698", "H 2.389 1.423 -1.451", "H 2.385 -0.549 -0.318", "H -0.269 -0.357 -2.092", "H -1.473 1.728 2.882", "H -2.480 0.782 2.173", "H 1.387 -1.632 -0.814", "H 3.018 0.906 -2.789"], "saddle 2": ["O -0.900 1.464 1.357", "Ga 0.818 2.006 0.786", "O 1.367 3.547 1.657", "O 0.795 2.312 -1.061", "O 1.831 0.475 0.996", "Zn 0.276 -1.521 -0.461", "O -0.312 -0.002 -1.703", "O -0.692 -1.175 1.323", "O 2.053 -2.222 -0.620", "F -1.036 -2.854 -1.119", "O -2.695 0.690 -0.588", "O -3.086 -2.000 0.188", "O 3.680 -0.218 -1.092", "H -1.209 1.932 2.146", "H 1.400 3.419 2.616", "H 0.167 0.871 -1.560", "H 0.221 3.050 -1.317", "H -1.247 0.215 -1.445", "H -0.778 -0.183 1.455", "H -1.615 -1.493 1.204", "H 2.064 -2.946 -1.263", "H 2.542 0.407 0.329", "H -2.994 -0.194 -0.288", "H -2.145 1.035 0.157", "H -3.761 -2.655 0.416", "H -2.415 -2.460 -0.390", "H 4.555 -0.455 -0.753", "H 3.114 -1.043 -0.966"], "the products' complex": ["O -1.558 1.030 0.987", "Ga 0.153 1.791 0.887", "O -0.014 3.594 1.279", "O 0.768 1.511 -0.864", "O 1.248 0.828 2.046", "Zn -0.492 -2.064 -1.031", "O -0.688 -0.323 -2.058", "O -1.305 -1.610 0.813", "O 1.356 -2.460 -0.612", "F -1.609 -3.344 -1.892", "O 2.890 -0.275 -1.057", "O 1.115 -1.892 2.032", "O -3.013 0.808 -1.267", "H -2.033 1.291 1.791", "H 0.850 4.022 1.367", "H -0.090 0.380 -1.656", "H 0.787 2.331 -1.379", "H -1.599 0.050 -1.919", "H -0.552 -1.781 1.437", "H -1.464 -0.623 0.893", "H 1.651 -3.314 -0.959", "H 2.165 1.137 2.002", "H 2.374 -1.113 -0.923", "H 2.204 0.426 -0.993", "H 1.360 -2.167 1.109", "H 1.231 -0.906 2.039", "H -2.551 0.997 -0.407", "H -3.185 1.676 -1.663"]}, "run_times": ["search by a learned potential (OrbMol-v2) plus a model of solvation (28 atoms): 749 s on 32 vCPUs (AMD EPYC).", "convergence of saddles, with the descents to their ends, by B3LYP-D4 in C-PCM water, in PySCF, 2 runs (28 atoms): 776 to 819 s each on 16 vCPUs (AMD EPYC).", "relaxation of the lowest candidates by B3LYP-D4 in C-PCM water, in PySCF, 4 runs (28 atoms): 211 to 568 s each on 16 vCPUs (AMD EPYC, Intel Xeon).", "search by a learned potential (OrbMol-v2) plus a model of solvation, 7 runs (10 to 28 atoms): 89 to 2,236 s each on 16 vCPUs (AMD EPYC, Intel Xeon).", "vibrations by B3LYP-D4 in C-PCM water, in PySCF, 5 runs (28 atoms): 613 to 1,068 s each on 32 vCPUs (AMD EPYC, Intel Xeon).", "def2-TZVPD single points in PySCF, in four functionals in SMD water, and in ωB97M-V also in C-PCM and a vacuum, 6 runs (28 atoms): 595 to 1,153 s each on 8 vCPUs (AMD EPYC).", "relaxation of the lowest candidates by B3LYP-D4 in C-PCM water, in PySCF (18 atoms): 276 s on 8 vCPUs (AMD EPYC).", "vibrations by B3LYP-D4 in C-PCM water, in PySCF (18 atoms): 367 s on 16 vCPUs (AMD EPYC).", "relaxation of the lowest candidates by B3LYP-D4 in C-PCM water, in PySCF, 4 runs (2 to 10 atoms): 12 to 272 s each on 4 vCPUs (AMD EPYC, Intel Xeon).", "vibrations by B3LYP-D4 in C-PCM water, in PySCF, 4 runs (2 to 10 atoms): 7 to 166 s each on 4 vCPUs (AMD EPYC, Intel Xeon).", "search by a learned potential (OrbMol-v2) plus a model of solvation, 3 runs (2 to 10 atoms): 11 to 288 s each on 4 vCPUs (AMD EPYC).", "def2-TZVPD single points in PySCF, in four functionals in SMD water, and in ωB97M-V also in C-PCM and a vacuum, 5 runs (2 to 18 atoms): 11 to 334 s each on 4 vCPUs (AMD EPYC, Intel Xeon)."]}